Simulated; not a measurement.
{"formula": "Mg6Zn5Ga", "space_group": "Cmmm", "property": "orbital make-up of the electronic states", "method": {"name": "r²SCAN, with Löwdin's projections of the states", "program": "our DFT code", "known_error": "In our tests on 61 crystals, our DFT code and VASP agreed within 0.05 eV on a centre and 1 point on a share nine times in ten, but another choice of orbitals often changes a share by 10 to 60% of itself, and typically moves a centre by 0.1 eV, or by 0.3 for an early metal's d and 0.7 for a metal's p."}, "notes": ["Our DFT code projects the states on free atoms' orbitals, made orthogonal by Löwdin's method, and our own script averages over energy, so counts and shares are approximate.", "A shell's centre is the mean energy of the middle 80% of its filled states, over all its element's atoms, and its marks are the means around their 10% and 90% points. Its count includes its share of the bonds, so a formally empty shell has one too.", "In our tests against measurement (in arXiv:1505.05245 and arXiv:2007.11150), r²SCAN put the d states of Zn and Cd 1.6 to 3.2 eV too high.", "Energies are from the Fermi level, and states are counted down to −17 eV. A shell may have gaps between its marks, so its centre is a mean and needn't be a level. Weight in a distant band can pull a mark far out, and the centre too.", "Densities of states are of both spins, and are converged to about 5%, except beside narrow peaks and in dips. Those at the Fermi level are averaged over about 0.1 eV, so beside a steep edge they take in its tail."], "caution": "Some of these results are doubtful; see the notes after them.", "values": {"filled_shells": {"Zn 3d": {"electrons_per_atom": 10.0, "centre_eV": -7.71, "lower_mark_eV": -7.9, "upper_mark_eV": -7.5}, "Ga 4s": {"electrons_per_atom": 1.7, "centre_eV": -6.42, "lower_mark_eV": -8.8, "upper_mark_eV": -2.3}, "Ga 4p": {"electrons_per_atom": 3.6, "centre_eV": -2.95, "lower_mark_eV": -6.3, "upper_mark_eV": -0.7}}, "states_at_the_fermi_level_per_eV_per_atom": 0.29, "mean_states_per_eV_per_atom_in_ranges_from_the_fermi_level": {"−1.5 to 0 eV": 0.3, "−0.3 to 0 eV": 0.3, "0 to 0.3 eV": 0.31, "0 to 1.5 eV": 0.31}, "shares_at_the_fermi_level_percent": {"Ga 4p": 13, "Ga 4s": 2, "Zn 3d": 1, "the rest": 85}, "states_at_the_fermi_level_per_eV_per_atom_of_its_element": {"Zn 3d": 0.005, "Ga 4s": 0.071, "Ga 4p": 0.44}}, "structure": {"cell": {"a": 4.598, "b": 13.807, "c": 6.645}, "sites": [["Mg", "4k", 0, 0, 0.2484], ["Mg", "8n", 0, 0.3323, 0.2471], ["Zn", "2b", 0.5, 0, 0], ["Zn", "4i", 0, 0.1657, 0], ["Zn", "4j", 0, 0.1688, 0.5], ["Ga", "2c", 0.5, 0, 0.5]], "relaxed_in": "r²SCAN", "starting_structure": "a calculated one from the Alexandria database"}, "ground_state": {"method": "r²SCAN", "program": "our DFT code", "energy_above_hull_meV_per_atom": 69, "magnetic_order": "none"}, "notes_on_the_results": {"notes": ["Within 1.5 eV of the Fermi level the density of states, per eV and atom and averaged over about 0.1 eV, is highest (0.34) at the upper end of that range. Within 1.5 eV of the Fermi level it is lowest (0.28) at −1.35 eV.", "The rest of the states lies in shells that aren't named, such as most elements' outer s, or in no orbital, as between the atoms. At the Fermi level it is so large that the named shells are a poor description. Most metals' empty p shells aren't projected on, so their neighbours' counts and shares take in part of that weight."]}, "run_times": {"this_property": ["Our DFT code, r²SCAN single point with density of states (12 atoms, 384 k-points, 2,250-point k-mesh for the density of states): 37 s on 16 vCPUs (AMD EPYC)."]}}